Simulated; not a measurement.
{"formula": "ZnGa2S4", "space_group": "I-4", "property": "Raman spectrum", "method": {"name": "harmonic modes at Γ, from force constants, Born charges and Raman tensors by perturbation theory in r²SCAN, with Placzek's formula for a powder's areas at 532 nm and 300 K, off resonance", "program": "The DFT code, with our own scripts for the modes, their symmetries and their areas", "known_error": "In our tests on 40 insulators, half of 110 measured Raman lines were met within 1.4%, and nine in ten within 7%; the line of largest area was the one that is measured strongest in 8 of 10 crystals (whose spectra we took from memory), and no efficiency was set against a measured one."}, "notes": ["Strongest means of largest area. Widths aren't calculated, and a narrow line may stand taller.", "Only a few kinds of bond are examined in naming a mode's motion, so it may also stretch others.", "The remaining notes are on the crystal's structure and ground state.", "The gap in r²SCAN is typically 20 to 30% too narrow, by our tests."], "caution": "Some of these results are doubtful; see the notes after them.", "values": {"lines_allowed_by_symmetry": 13, "strongest_line_cm-1": 231, "strongest_line_percent_of_area": 60, "strongest_line_efficiency_1e-9_per_cm_per_sr": 1000, "total_efficiency_1e-9_per_cm_per_sr": 1700, "lines": [{"frequency_cm-1": 110, "symmetry": "E", "area_percent_of_strongest": 7, "kinetic_energy_and_motion": "Zn 39%, S 31%, Ga 30%"}, {"frequency_cm-1": 112, "symmetry": "B", "area_percent_of_strongest": 1, "kinetic_energy_and_motion": "Zn 53%, Ga 35%"}, {"frequency_cm-1": 140, "symmetry": "E", "area_percent_of_strongest": 13, "kinetic_energy_and_motion": "Ga 59%, S 27%"}, {"frequency_cm-1": 172, "symmetry": "B", "area_percent_of_strongest": 4, "kinetic_energy_and_motion": "Ga 59%, S 40%"}, {"frequency_cm-1": 231, "symmetry": "A", "area_percent_of_strongest": 100, "kinetic_energy_and_motion": "S 100%"}, {"frequency_cm-1": 258, "symmetry": "E", "area_percent_of_strongest": 8, "kinetic_energy_and_motion": "S 59%, Zn 26%, Ga 15%; stretches Zn–S"}, {"frequency_cm-1": 277, "symmetry": "B", "area_percent_of_strongest": 2, "kinetic_energy_and_motion": "S 44%, Ga 31%, Zn 25%; stretches Zn–S"}, {"frequency_cm-1": 319, "symmetry": "A", "area_percent_of_strongest": 23, "kinetic_energy_and_motion": "S 100%; stretches Zn–S and Ga–S"}, {"frequency_cm-1": 323, "symmetry": "E", "area_percent_of_strongest": 1, "kinetic_energy_and_motion": "S 63%, Ga 35%; stretches Ga–S"}, {"frequency_cm-1": 340, "symmetry": "B", "area_percent_of_strongest": 1, "kinetic_energy_and_motion": "S 82%, Ga 16%; stretches Ga–S"}, {"frequency_cm-1": 357, "symmetry": "E", "area_percent_of_strongest": 3, "kinetic_energy_and_motion": "S 81%, Ga 19%; stretches Ga–S"}, {"frequency_cm-1": 358, "symmetry": "A", "area_percent_of_strongest": "<1", "kinetic_energy_and_motion": "S 100%; stretches Ga–S"}, {"frequency_cm-1": 366, "symmetry": "B", "area_percent_of_strongest": 2, "kinetic_energy_and_motion": "S 83%, Ga 17%; stretches Ga–S"}], "optical_modes_by_where_symmetry_allows_them": {"Raman": "3A", "Raman and infrared": "5B + 5E"}, "mean_electronic_permittivity": 5.51}, "structure": {"cell": {"a": 5.311, "c": 10.399}, "sites": [["Zn", "2a", 0, 0, 0], ["Ga", "2b", 0, 0, 0.5], ["Ga", "2c", 0, 0.5, 0.25], ["S", "8g", 0.241, 0.2503, 0.6301]], "relaxed_in": "r²SCAN", "starting_structure": "a calculated one from the Materials Project"}, "ground_state": {"method": "r²SCAN", "program": "dft", "energy_above_hull_meV_per_atom": 0, "magnetic_order": "none"}, "notes_on_the_results": {"notes": ["In the vibration at 231 cm⁻¹, with the largest move of an atom taken as 0.1 Å, the first-order changes of length include +0.03 to +0.04 Å for Ga–S (2.28 to 2.29 Å long) and +0.04 Å for Zn–S (2.34 Å long).", "For the three strongest lines, the sites with at least 15% of the kinetic energy are: S (100%) in the A line at 231 cm⁻¹; S (100%) in the A line at 319 cm⁻¹; Ga1 (44%) and S (27%) in the E line at 140 cm⁻¹. An element's sites are numbered in the structure's order.", "With a least direct gap of only 2.93 eV in r²SCAN, the Raman strengths are rough, and in our test a gap of 1.2 eV gave ZnO the wrong strongest line. They grow fast as a gap narrows, so any error in the gap shows in them, and a laser of 2.33 eV that is near the real gap, or above it, gives other strengths, by resonance.", "Polar modes are given at their transverse frequencies, with only the Raman area that is scattered within about 15 cm⁻¹ of those. Their longitudinal and oblique waves scatter at other frequencies, up to 396 cm⁻¹, and are left out of the lines, the total and the shares.", "A separate calculation of its harmonic spectrum, by frozen waves, found no imaginary mode at its own wavevectors."]}, "run_times": {"this_property": ["r²SCAN DFPT Γ-point phonons, permittivity and Born charges with their ground state (7 atoms, 5×5×5 k-mesh, further k-points of its own for the field's response): 15 s on 16 vCPUs (AMD EPYC).", "r²SCAN DFPT Raman tensors and χ⁽²⁾ with their ground state (7 atoms, 5×5×5 k-mesh, further k-points of its own for the field's response): 78 s on 16 vCPUs (AMD EPYC).", "Together these used 25 vCPU-minutes."]}}